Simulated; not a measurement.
{"formula": "C4H8ClN3O", "space_group": "P2_1/c", "property": "band gap", "method": {"name": "HSE06, without phonons or spin–orbit coupling, but for the values that name the coupling", "program": "dft", "known_error": "In our tests on crystals of molecules or rare-gas atoms, HSE06's gap was 2 to 4.6 eV narrower than our G₀W₀'s and 3.8 narrower than one measured band gap, though 0.3 above one edge of absorption."}, "notes": ["Coordinates of k are in the reciprocal axes of the conventional cell."], "structure": {"cell": {"a": 8.387, "b": 7.698, "c": 12.09, "beta": 125.07}, "sites": [["C", "4e", 0.0955, 0.2415, 0.1968], ["C", "4e", 0.1567, 0.0729, 0.1683], ["C", "4e", 0.1744, 0.5531, 0.1823], ["C", "4e", 0.2812, 0.2049, 0.6184], ["H", "4e", 0.0633, 0.7503, 0.36], ["H", "4e", 0.0256, 0.5921, 0.1419], ["H", "4e", 0.1596, 0.2543, 0.3048], ["H", "4e", 0.2264, 0.6323, 0.1346], ["H", "4e", 0.2653, 0.576, 0.2915], ["H", "4e", 0.3278, 0.0285, 0.0925], ["H", "4e", 0.3868, -0.0071, 0.5783], ["H", "4e", 0.4549, 0.1947, 0.5506], ["O", "4e", 0.1159, 0.5732, 0.6805], ["N", "4e", 0.1749, 0.1293, 0.6541], ["N", "4e", 0.2694, 0.1185, 0.1229], ["N", "4e", 0.3813, 0.1256, 0.5807], ["Cl", "4e", 0.4179, 0.7108, 0.5482]], "relaxed_in": "r²SCAN+rVV10", "starting_structure": "a measured one from the Crystallography Open Database"}, "values": {"band_gap_eV": 5.4, "gap_type": "direct", "valence_top_at": "zone-boundary point k = (0.5, 0, 0)", "conduction_bottom_at": "zone-boundary point k = (0.5, 0, 0)", "least_direct_gap_eV": 5.4, "band_gap_with_spin_orbit_eV": 5.4}, "ground_state": {"method": "r²SCAN+rVV10", "program": "dft", "energy_above_hull_meV_per_atom": 140, "band_gap_eV": 4.36, "magnetic_order": "none"}, "notes_on_the_results": {"notes": ["Spin–orbit coupling doesn't change the gap in r²SCAN on this structure, and so is taken not to change HSE06's."]}, "run_times": {"this_property": ["HSE06 single point with band energies (68 atoms, 8 k-points, bands at 4 k-points): 32 s on 16 vCPUs (AMD EPYC).", "r²SCAN single point, 2 runs (68 atoms): 7 s (18 k-points) and 28 s (60 k-points) on 16 vCPUs.", "r²SCAN single point with band energies, 3 runs (68 atoms, 18 k-points): from 16 s (bands at 11 k-points) to 23 s (bands at 69 k-points) on 16 vCPUs, summing to 61 s.", "r²SCAN+SOC single point with band energies (68 atoms, 18 k-points, with a search for the band edges over many further k-points): 25 s on 16 vCPUs (AMD EPYC).", "Together these used 41 vCPU-minutes.", "Of these, the runs added for a study of the band edges with spin–orbit coupling (methods run: r²SCAN, r²SCAN+SOC) used 32 vCPU-minutes.", "A calculation may also rest on runs that weren't added for it."]}}